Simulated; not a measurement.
{"material": "amorphous Sc₂Si₂O₇ on monolayer MoS₂", "family": "amorphous insulators on monolayer channels", "design": {"channel": "MoS2", "host": "Si", "guest": "Sc", "share": 0.5, "nitrogen": 0}, "what": "band alignment of amorphous Sc₂Si₂O₇ and monolayer MoS₂, as the mean of 16 stacks", "method": "A stack is periodic, with one perfect trigonal prismatic sheet of 12 formula units between the two faces of a film of the insulator. The film was melted and quenched alone by the learned potential PET-MAD, with every mass set to 25 u, and four hydrogens on each face, which extra anions balance (two H₂O in an oxide). Restraints kept it within 21 Å, the anions apart, and each hydrogen on an anion near its face. That potential, with D3's dispersion, laid the sheet on the film and set the stack's height. Then r²SCAN+rVV10 relaxed its atoms for up to about eight steps at Γ, and r²SCAN at one other k-point lined up the sheet and the film's middle by the potentials at their atoms. The insulator's edges are medians over 6 cells of the glass alone, which PET-MAD quenched and r²SCAN relaxed. They are from PBE0 with 1/ε∞ of exact exchange, in one snapshot of PET-MAD's zero-point and 300 K vibrations. The sheet is cut from the 2H crystal, as r²SCAN+rVV10 relaxes that. Its edges are the free sheet's in HSE06, each moved as spin–orbit coupling moves r²SCAN's. The code is our DFT code, but for the crystal, the spin–orbit shifts and the glass's ε∞, which are VASP's. The optical permittivity is from r²SCAN in VASP.", "check_against_measurements": {"summary": "This method failed its check, against 20 barriers for holes by photoemission on MoS₂ and WS₂ of one or more layers. A change of insulator was 1.31 eV off (root mean square), where 0.5 was allowed and predicting no change gives 1.28. The values were 1.0 eV off, and the worst, one each of TiO₂ and ZnO, 2.5 eV. Three changes of channel on silica were 0.95 eV off, against 0.57. Six conduction edges by internal photoemission were from 0.4 eV too low to 1.4 eV too high. These figures are from before hydrogen was tethered to the anions in the melt. The channel's gap, which the barrier for electrons subtracts, is unchecked, as are the density, the permittivity and the bonds.", "properties": {}}, "caveats": ["The barriers rest on the dipoles of the film's faces, which the potential and the assumed amount of hydrogen set, and the standard errors leave that out. The potential feels no long-range field, and nothing keeps a film unpolarised. So a stack's barriers are for the film's middle, between faces whose own can differ by 2 eV. An insulator that is grown on a sheet may meet it quite differently, and its screening of the sheet's gap isn't included.", "A stack has a gap if r²SCAN gives it over 0.3 eV at its one k-point. The others are averaged in, and the mean is unsound if they are the majority.", "By our own rule, a cell is partly crystallised if its cations' strongest Bragg peak is over half a perfect crystal's. Glassy ones have 0.15 to 0.4 of it, and some lie between.", "The hybrid's gaps of these glasses can miss those of real films by about 2 eV either way. Silica's is 9.9 eV against a measured 8.9 (Afanas'ev and Stesmans, 2000).", "The quick quench leaves defects in some films, such as molecules of water, or silicon with under four anions."], "against_photoemission": "This very pair wasn't compared. In the check's SiO₂ on monolayer MoS₂, the insulator's conduction edge over the channel's valence edge is 1.41 eV above one group's measured value. In the check's SiO₂ on multilayer MoS₂, the insulator's conduction edge over the channel's valence edge is 0.97 eV above one group's measured value. This design may miss by another amount.", "percent_of_stacks_with_a_gap": 100.0, "channel_gap_ev": 2.088, "values": {"electron_barrier_ev": 2.617, "hole_barrier_ev": 2.756, "insulator_gap_ev": 7.461, "density_g_cm3": 2.704, "optical_permittivity": 2.813}, "standard_errors_of_sampling": {"electron_barrier_ev": 0.129, "hole_barrier_ev": 0.14, "insulator_gap_ev": 0.111, "density_g_cm3": 0.018, "optical_permittivity": 0.021}, "standard_deviation_between_stacks_ev": 0.413, "with_the_glass_edges_from": {"r2scan": {"electron_barrier_ev": 1.687, "hole_barrier_ev": 1.08}, "hse06": {"electron_barrier_ev": 2.096, "hole_barrier_ev": 1.821}, "dielectric_dependent_pbe0_at_rest": {"electron_barrier_ev": 2.755, "hole_barrier_ev": 2.857}}, "partly_crystallised_but_counted_with_the_rest": {"stacks": "0 of 16", "cells_of_the_glass": "0 of 6"}, "estimate_for_four_sheets": {"how": "No such stack was calculated. Four free sheets' edges are placed by the potentials at their outermost sheet's atoms, in the monolayer's line-up. They are from a 6×6 k-mesh, which can widen the gap by about 0.1 eV.", "electron_barrier_ev": 2.625, "hole_barrier_ev": 3.296, "channel_gap_ev": 1.541}, "definitions": "The barrier for holes is the channel's valence edge less the insulator's, and that for electrons is the insulator's conduction edge less the channel's. By our own rule, the glass's valence edge passes over one filled level for every 20 anions, which in oxides usually puts it 0.2 to 0.7 eV under the highest, and with nitrogen can put it further. Its conduction edge passes over up to as many empty levels that are spread over fewer than ten atoms.", "run_times": ["r²SCAN and HSE06 on the channel in our DFT code, 2 runs (3 to 12 atoms): 8 to 30 s each on 16 vCPUs (AMD EPYC, Intel Xeon).", "melt, quench and vibrations of the glass with PET-MAD, 6 runs (110 atoms): 1,724 to 2,504 s each on 4 vCPUs (AMD EPYC).", "r²SCAN relaxation of the glass in our DFT code, 6 runs (110 atoms): 144 to 370 s each on 16 vCPUs (AMD EPYC, Intel Xeon).", "levels of the glass in our DFT code, once with HSE06 and twice with dielectric-dependent PBE0, 6 runs (110 atoms): 204 to 1,012 s each on 16 vCPUs (AMD EPYC).", "melt and quench of the film with PET-MAD, 16 runs (133 atoms): 1,835 to 2,863 s each on 4 vCPUs (AMD EPYC).", "relaxation of the sheet on the film with PET-MAD and D3, 16 runs (169 atoms): 465 to 629 s each on 4 vCPUs (AMD EPYC).", "r²SCAN+rVV10 relaxation of the stack in our DFT code, 16 runs (169 atoms): 57 to 307 s each on 16 vCPUs (AMD EPYC, Intel Xeon)."]}